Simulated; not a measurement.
{"formula": "C8H8O3", "space_group": "P-1", "property": "electric field gradients and quadrupole couplings", "method": {"name": "r²SCAN+rVV10", "program": "dft", "known_error": "In our tests on 74 crystals, 83 quadrupole couplings of various elements lay typically 10% from the measured ones, and within 25% four times in five, though small ones can be far off."}, "notes": ["The gradients are for atoms at rest. Vzz is the tensor's principal value of largest size. A coupling is the size of eQVzz/h, for the isotope's tabulated quadrupole moment Q (Stone, IAEA, INDC(NDS)-0833, 2021). A site's number counts its element's sites in the structure's order.", "Our tests had no ²H. Where water or a CH₃, NH₃ or NH₄ group turns, a measured coupling is an average, and can be far smaller.", "The remaining notes are on the crystal's structure and ground state.", "In a crystal of molecules, the gap in r²SCAN+rVV10 was typically 35 to 45% narrower than by G₀W₀ in our tests."], "caution": "Some of these results are doubtful; see the notes after them.", "structure": {"cell": {"a": 3.707, "b": 7.051, "c": 12.921, "alpha": 99.71, "beta": 92.8, "gamma": 90.51}, "sites": [["C", "2i", 0.0242, 0.1873, 0.2147], ["C", "2i", 0.0271, 0.9683, 0.3407], ["C", "2i", 0.1333, 0.1727, 0.7344], ["C", "2i", 0.1088, 0.1509, 0.3174], ["C", "2i", 0.1384, 0.957, 0.8605], ["C", "2i", 0.2155, 0.1374, 0.8367], ["C", "2i", 0.2817, 0.299, 0.3958], ["C", "2i", 0.3759, 0.2945, 0.9189], ["H", "2i", 0.0958, 0.9396, 0.4189], ["H", "2i", 0.1948, 0.3129, 0.7151], ["H", "2i", 0.1991, 0.9255, 0.9387], ["H", "2i", 0.2189, 0.4385, 0.2476], ["H", "2i", 0.266, 0.4336, 0.9088], ["H", "2i", 0.3279, 0.2701, 0.9983], ["H", "2i", 0.3324, 0.6944, 0.088], ["H", "2i", 0.464, 0.3669, 0.5386], ["O", "2i", 0.0997, 0.3568, 0.1858], ["O", "2i", 0.3493, 0.2541, 0.4893], ["O", "2i", 0.361, 0.4623, 0.3763]], "relaxed_in": "r²SCAN+rVV10", "starting_structure": "a measured one from the Crystallography Open Database"}, "values": {"sites": {"C1": {"Vzz_1e21_V_per_m2": -3.67, "asymmetry": 0.3}, "C2": {"Vzz_1e21_V_per_m2": 3.58, "asymmetry": 0.25}, "C3": {"Vzz_1e21_V_per_m2": 2.1, "asymmetry": 0.24}, "C4": {"Vzz_1e21_V_per_m2": -0.96, "asymmetry": 0.21}, "C5": {"Vzz_1e21_V_per_m2": 1.59, "asymmetry": 0.41}, "C6": {"Vzz_1e21_V_per_m2": 3.84, "asymmetry": 0.15}, "C7": {"Vzz_1e21_V_per_m2": 3.53, "asymmetry": 0.93}, "C8": {"Vzz_1e21_V_per_m2": 0.85, "asymmetry": 0.4}, "H1": {"Vzz_1e21_V_per_m2": 2.87, "asymmetry": 0.05, "isotope": "2H", "quadrupole_coupling_size_MHz": 0.198, "highest_NQR_line_MHz": 0.151}, "H2": {"Vzz_1e21_V_per_m2": 2.89, "asymmetry": 0.07, "isotope": "2H", "quadrupole_coupling_size_MHz": 0.2, "highest_NQR_line_MHz": 0.153}, "H3": {"Vzz_1e21_V_per_m2": 2.88, "asymmetry": 0.08, "isotope": "2H", "quadrupole_coupling_size_MHz": 0.199, "highest_NQR_line_MHz": 0.153}, "H4": {"Vzz_1e21_V_per_m2": 3.14, "asymmetry": 0.16, "isotope": "2H", "quadrupole_coupling_size_MHz": 0.217, "highest_NQR_line_MHz": 0.172}, "H5": {"Vzz_1e21_V_per_m2": 2.73, "asymmetry": 0.04, "isotope": "2H", "quadrupole_coupling_size_MHz": 0.189, "highest_NQR_line_MHz": 0.143}, "H6": {"Vzz_1e21_V_per_m2": 2.77, "asymmetry": 0.04, "isotope": "2H", "quadrupole_coupling_size_MHz": 0.191, "highest_NQR_line_MHz": 0.145}, "H7": {"Vzz_1e21_V_per_m2": 2.82, "asymmetry": 0.02, "isotope": "2H", "quadrupole_coupling_size_MHz": 0.195, "highest_NQR_line_MHz": 0.147}, "H8": {"Vzz_1e21_V_per_m2": 2.42, "asymmetry": 0.16, "isotope": "2H", "quadrupole_coupling_size_MHz": 0.167, "highest_NQR_line_MHz": 0.132}, "O1": {"Vzz_1e21_V_per_m2": 14.0, "asymmetry": 0.59, "Vzz_axis": "at 50° to the line to its nearest atom, an H", "isotope": "17O", "quadrupole_coupling_size_MHz": 8.66, "highest_NQR_line_MHz": 2.45}, "O2": {"Vzz_1e21_V_per_m2": 12.9, "asymmetry": 0.18, "Vzz_axis": "at 45° to the line to its nearest atom, an H", "isotope": "17O", "quadrupole_coupling_size_MHz": 7.96, "highest_NQR_line_MHz": 2.37}, "O3": {"Vzz_1e21_V_per_m2": -11.3, "asymmetry": 0.76, "Vzz_axis": "at 89° to its shortest bond (to C)", "isotope": "17O", "quadrupole_coupling_size_MHz": 6.99, "highest_NQR_line_MHz": 1.92}}}, "ground_state": {"method": "r²SCAN+rVV10", "program": "dft", "energy_above_hull_meV_per_atom": 148, "magnetic_order": "none"}, "notes_on_the_results": {"notes": ["By Löwdin's projections, O1's p orbital along the axis of Vzz holds 1.34 electrons, and the two across it 1.75 each on average; O2's p orbital along the axis of Vzz holds 1.36 electrons, and the two across it 1.73 each on average; O3's p orbital along the axis of Vzz holds 1.78 electrons, and the two across it 1.52 each on average. These counts move charge from anions to cations, so they compare only between sites with like neighbours, and to about 0.03 electron. In our tests such counts followed large changes of a gradient, but not always those of about 10%.", "Where the asymmetry is near 1, Vzz's sign and axis say little.", "The remaining notes are on the crystal's structure and ground state.", "Its volume ends 8% smaller than in the measured structure from which it began. The calculation leaves out thermal and zero-point expansion."]}, "run_times": {"this_property": ["r²SCAN+rVV10 single point with electric field gradients (38 atoms, 140 k-points): 13 s on 16 vCPUs (AMD EPYC).", "r²SCAN+rVV10 single point (38 atoms, 140 k-points): 19 s on 16 vCPUs (AMD EPYC).", "Together these used 8.5 vCPU-minutes."]}}